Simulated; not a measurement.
{"formula": "Cs3RbAg2F9", "space_group": "P-3m1", "property": "effective masses", "method": {"name": "r²SCAN without spin–orbit coupling or phonons, as the bare bands' conductivity masses, averaged over each edge's carriers at 300 K", "program": "The DFT code and BoltzTraP2 26.3.1"}, "notes": ["A carrier's mass is the harmonic mean over directions.", "The distance to the next band is the least at one k-point, among the states within 0.1 eV of the edge.", "The masses are averaged over magnetic domains.", "The moments are held in their order, which a real crystal may have lost at 300 K. Another order, even of nearly the same energy, can halve or double a heavy mass.", "Values are capped at 50 mₑ. A heavier mass is only rough, and the interpolation's noise can make it far too light.", "The remaining notes are on the crystal's structure and ground state.", "r²SCAN can choose the wrong magnetic order, or give one to a crystal that really has none."], "caution": "Some of these results are doubtful; see the notes after them.", "structure": {"cell": {"a": 6.437, "c": 8.108}, "sites": [["Cs", "1a", 0, 0, 0], ["Cs", "2d", "1/3", "2/3", 0.3345], ["Rb", "1b", 0, 0, 0.5], ["Ag", "2d", "1/3", "2/3", 0.8575], ["F", "3e", 0.5, 0, 0], ["F", "6i", 0.1812, 0.8188, 0.7047]], "relaxed_in": "r²SCAN", "starting_structure": "a calculated one from the Alexandria database"}, "values": {"electron_mass_mₑ": 6.9, "electron_masses_by_direction_mₑ": {"in the ab plane": 4.8, "along c": "over 50"}, "electron_density_of_states_mass_mₑ": 9.5, "effective_density_of_conduction_states_at_300_K_per_cm3": 7.4e+20, "distance_to_the_next_conduction_band_of_its_spin_eV": 0.0, "hole_mass_mₑ": 4.1, "hole_masses_by_direction_mₑ": {"in the ab plane": 3.8, "along c": 4.7}, "hole_density_of_states_mass_mₑ": 5.5, "effective_density_of_valence_states_at_300_K_per_cm3": 3.3e+20, "distance_to_the_next_valence_band_of_its_spin_eV": 0.28}, "ground_state": {"method": "r²SCAN", "program": "dft", "energy_above_hull_meV_per_atom": 24, "magnetic_order": "antiferromagnetic"}, "notes_on_the_results": {"notes": ["Electrons: 4.79 mₑ in the ab plane and 62 along c, with a harmonic mean of 6.92. Their density-of-states mass, with all bands and valleys, is 9.52 mₑ. At the edge's own wavevector, the next band of its spin lies 0.09 eV higher. Among the states within 0.1 eV of the edge, that vertical distance falls to zero.", "The gap of these bands, 0.52 eV, is well under HSE06's, 1.02, so their edges may be other states than the real ones, or have other shapes.", "The magnetic cell is twice as large as the crystal's primitive cell. That folds the bands, so the next band can be the same one, brought from another wavevector.", "The remaining notes are on the crystal's structure and ground state.", "In its magnetic order, a distortion strains the crystal by up to 2.0% and shifts atoms by up to 0.05 Å, which is averaged out in the structure that is given.", "Without a U, the gap in r²SCAN of a compound with moments on an open d shell can be several times too narrow."], "on_the_method": {"known_error": "We have no test on magnets or on bands as narrow as its electrons' and holes', whose masses depend strongly on the functional, and whose real carriers often hop as small polarons."}}, "run_times": {"this_property": ["r²SCAN single point with band energies, 6 runs (30 atoms, 72 k-points, spin-polarised): from 38 s (bands at 2 k-points) to 6.4 min (bands at 320 k-points) on 16 vCPUs (Intel Xeon), summing to 23 min.", "BoltzTraP2, band interpolation and Boltzmann transport (30 atoms, 10 bands, 492 irreducible k-points): 6 s on 4 vCPUs (AMD EPYC).", "Together these used 6.0 vCPU-hours."]}}